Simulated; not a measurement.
{"formula": "CaAg6Ga4", "space_group": "P-6m2", "property": "electric field gradients and quadrupole couplings", "method": {"name": "r²SCAN", "program": "dft", "known_error": "In our tests on 74 crystals, 83 quadrupole couplings of various elements lay typically 10% from the measured ones, and within 25% four times in five, though small ones can be far off."}, "notes": ["The gradients are for atoms at rest. Vzz is the tensor's principal value of largest size. A coupling is the size of eQVzz/h, for the isotope's tabulated quadrupole moment Q (Stone, IAEA, INDC(NDS)-0833, 2021). A site's number counts its element's sites in the structure's order."], "caution": "Some of these results are doubtful; see the notes after them.", "structure": {"cell": {"a": 7.422, "c": 4.309}, "sites": [["Ca", "1a", 0, 0, 0], ["Ag", "3j", 0.5366, 0.4634, 0], ["Ag", "3k", 0.203, 0.797, 0.5], ["Ga", "1c", "1/3", "2/3", 0], ["Ga", "3k", 0.7998, 0.2002, 0.5]], "relaxed_in": "r²SCAN", "starting_structure": "a calculated one from the Alexandria database"}, "values": {"sites": {"Ca": {"Vzz_1e21_V_per_m2": -0.69, "asymmetry": 0.0, "isotope": "43Ca", "quadrupole_coupling_size_MHz": 0.678, "highest_NQR_line_MHz": 0.145}, "Ag1": {"Vzz_1e21_V_per_m2": 1.02, "asymmetry": 0.95}, "Ag2": {"Vzz_1e21_V_per_m2": -2.89, "asymmetry": 0.47}, "Ga1": {"Vzz_1e21_V_per_m2": -2.32, "asymmetry": 0.0, "Vzz_axis": "along c", "isotope": "69Ga", "quadrupole_coupling_size_MHz": 9.59, "highest_NQR_line_MHz": 4.8}, "Ga2": {"Vzz_1e21_V_per_m2": 2.56, "asymmetry": 0.31, "Vzz_axis": "at right angles to c", "isotope": "69Ga", "quadrupole_coupling_size_MHz": 10.6, "highest_NQR_line_MHz": 5.37}}}, "ground_state": {"method": "r²SCAN", "program": "dft", "energy_above_hull_meV_per_atom": 67, "magnetic_order": "none"}, "notes_on_the_results": {"notes": ["At Ga2, a coarser mesh of k-points changes the gradient by 7%.", "By Löwdin's projections, Ga1's p orbital along the axis of Vzz holds 0.97 electrons, and the two across it 0.88 each on average; Ga2's p orbital along the axis of Vzz holds 0.78 electrons, and the two across it 0.89 each on average. These counts move charge from anions to cations, so they compare only between sites with like neighbours, and to about 0.03 electron. In our tests an imbalance of under 0.2 electron followed the gradient poorly.", "At Ca, Ag1 and Ag2, a coarser mesh of k-points may change the gradient by up to a quarter, or by 0.04 × 10²¹ V/m² where it is small.", "Where the asymmetry is near 1, Vzz's sign and axis say little."]}, "run_times": {"this_property": ["r²SCAN single point with electric field gradients (11 atoms, 1,215 k-points): 27 s on 16 vCPUs (Intel Xeon).", "r²SCAN single point with electric field gradients (11 atoms, 588 k-points): 54 s on 4 vCPUs (Intel Xeon).", "r²SCAN single point (11 atoms, 588 k-points): 91 s on 4 vCPUs (Intel Xeon).", "Together these used 17 vCPU-minutes."]}}